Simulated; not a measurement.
{"material": "amorphous Al₁O₁.₂₉N₀.₁₄ on monolayer MoS₂", "family": "amorphous insulators on monolayer channels", "design": {"channel": "MoS2", "host": "Al", "guest": null, "share": 0.1, "nitrogen": 0.1}, "what": "one periodic stack of amorphous Al₁O₁.₂₉N₀.₁₄ and monolayer MoS₂, with two interfaces", "formula": "Al57Mo12H8N9O76S24", "method": "A stack is periodic, with one perfect trigonal prismatic sheet of 12 formula units between the two faces of a film of the insulator. The film was melted and quenched alone by the learned potential PET-MAD, with every mass set to 25 u, and four hydrogens on each face, which extra anions balance (two H₂O in an oxide). Restraints kept it within 21 Å, the anions apart, and each hydrogen on an anion near its face. That potential, with D3's dispersion, laid the sheet on the film and set the stack's height. Then r²SCAN+rVV10 relaxed its atoms for up to about eight steps at Γ, and r²SCAN at one other k-point lined up the sheet and the film's middle by the potentials at their atoms. The insulator's edges are medians over 6 cells of the glass alone, which PET-MAD quenched and r²SCAN relaxed. They are from PBE0 with 1/ε∞ of exact exchange, in one snapshot of PET-MAD's zero-point and 300 K vibrations. The sheet is cut from the 2H crystal, as r²SCAN+rVV10 relaxes that. Its edges are the free sheet's in HSE06, each moved as spin–orbit coupling moves r²SCAN's. The code is our DFT code, but for the crystal, the spin–orbit shifts and the glass's ε∞, which are VASP's.", "check_against_measurements": {"summary": "This method failed its check, against 20 barriers for holes by photoemission on MoS₂ and WS₂ of one or more layers. A change of insulator was 1.31 eV off (root mean square), where 0.5 was allowed and predicting no change gives 1.28. The values were 1.0 eV off, and the worst, one each of TiO₂ and ZnO, 2.5 eV. Three changes of channel on silica were 0.95 eV off, against 0.57. Six conduction edges by internal photoemission were from 0.4 eV too low to 1.4 eV too high. These figures are from before hydrogen was tethered to the anions in the melt. The channel's gap, which the barrier for electrons subtracts, is unchecked, as are the density, the permittivity and the bonds.", "properties": {}}, "caveats": ["The barriers rest on the dipoles of the film's faces, which the potential and the assumed amount of hydrogen set, and the standard errors leave that out. The potential feels no long-range field, and nothing keeps a film unpolarised. So a stack's barriers are for the film's middle, between faces whose own can differ by 2 eV. An insulator that is grown on a sheet may meet it quite differently, and its screening of the sheet's gap isn't included.", "A stack has a gap if r²SCAN gives it over 0.3 eV at its one k-point. The others are averaged in, and the mean is unsound if they are the majority.", "By our own rule, a cell is partly crystallised if its cations' strongest Bragg peak is over half a perfect crystal's. Glassy ones have 0.15 to 0.4 of it, and some lie between.", "The hybrid's gaps of these glasses can miss those of real films by about 2 eV either way. Silica's is 9.9 eV against a measured 8.9 (Afanas'ev and Stesmans, 2000).", "The quick quench leaves defects in some films, such as molecules of water, or silicon with under four anions."], "against_photoemission": "This very pair wasn't compared. In the check's Al₂O₃ on monolayer MoS₂, the insulator's conduction edge over the channel's valence edge is 0.31 eV above one group's measured value, and the barrier for holes is 0.61 eV below one group's measured value. In the check's Al₂O₃ on multilayer MoS₂, the barrier for holes is within 0.1 eV of the median of 2 series of measurements (whose values span 0.0 eV). Nitrogen moves the valence edge, and this design may miss by another amount.", "this_stack": {"electron_barrier_ev": 2.601, "hole_barrier_ev": 1.791, "r2scan_gap_at_one_k_point_ev": 1.663}, "mean_of_all_stacks": {"electron_barrier_ev": 2.194, "hole_barrier_ev": 2.197, "percent_with_a_gap": 100.0}, "partly_crystallised": false, "strongest_bragg_peak_of_the_cations": 0.195, "closest_pair_across_without_hydrogen": {"atoms": "S–O", "angstrom": 2.88}, "hydrogens_on_no_anion": 0, "oxygens_with_two_or_more_hydrogens": 0, "quench_ps": 14.4, "structure_from_learned_potential": {"lattice_angstrom": [[11.0, 0.0, 0.0], [-5.5, 9.526, 0.0], [0.0, 0.0, 26.735]], "sites_fractional": [["Mo", 0.1656, 0.673, 0.0489], ["S", 0.8317, 0.3388, 0.9919], ["S", 0.8332, 0.3403, 0.1084], ["Mo", 0.334, 0.0067, 0.0496], ["S", 0.9973, 0.6719, 0.9914], ["S", 0.9989, 0.6708, 0.1077], ["Mo", 0.1659, 0.173, 0.0502], ["S", 0.8299, 0.8392, 0.9938], ["S", 0.8328, 0.8386, 0.1095], ["Mo", 0.3324, 0.5051, 0.0495], ["S", 0.9983, 0.1707, 0.9924], ["S", 0.0009, 0.1746, 0.109], ["Mo", 0.4992, 0.8401, 0.0503], ["S", 0.1653, 0.5048, 0.991], ["S", 0.1666, 0.5079, 0.1065], ["Mo", 0.4992, 0.3387, 0.0502], ["S", 0.1653, 0.0058, 0.9924], ["S", 0.1667, 0.0058, 0.1072], ["Mo", 0.6656, 0.6717, 0.0512], ["S", 0.3327, 0.3381, 0.9919], ["S", 0.3325, 0.3395, 0.1083], ["Mo", 0.833, 0.0062, 0.0516], ["S", 0.5006, 0.6733, 0.9924], ["S", 0.4977, 0.6725, 0.1083], ["Mo", 0.6658, 0.1735, 0.0505], ["S", 0.3342, 0.8406, 0.9914], ["S", 0.3315, 0.8393, 0.1077], ["Mo", 0.8319, 0.505, 0.0499], ["S", 0.5006, 0.1738, 0.9918], ["S", 0.4987, 0.1728, 0.1083], ["Mo", 0.9979, 0.8378, 0.0503], ["S", 0.6655, 0.5064, 0.9923], ["S", 0.6659, 0.5043, 0.1086], ["Mo", 0.9986, 0.3387, 0.0499], ["S", 0.668, 0.0072, 0.9931], ["S", 0.6648, 0.0068, 0.109], ["O", 0.5775, 0.7746, 0.5293], ["O", 0.4691, 0.5269, 0.619], ["O", 0.2049, 0.1858, 0.5042], ["Al", 0.8038, 0.0965, 0.7788], ["O", 0.9836, 0.9502, 0.4583], ["O", 0.9398, 0.0606, 0.6516], ["O", 0.2818, 0.4573, 0.7824], ["Al", 0.4479, 0.2354, 0.4066], ["Al", 0.0261, 0.032, 0.5186], ["O", 0.0987, 0.879, 0.3855], ["Al", 0.3447, 0.906, 0.5167], ["N", 0.92, 0.0986, 0.5394], ["O", 0.1317, 0.7398, 0.2183], ["Al", 0.9341, 0.9028, 0.8398], ["O", 0.1455, 0.1685, 0.7418], ["O", 0.0193, 0.6902, 0.4621], ["Al", 0.7446, 0.3961, 0.6989], ["Al", 0.0001, 0.6575, 0.6777], ["Al", 0.9756, 0.1704, 0.5983], ["O", 0.3887, 0.9019, 0.6851], ["Al", 0.3423, 0.1508, 0.5199], ["O", 0.1416, 0.6618, 0.716], ["O", 0.1088, 0.0089, 0.8271], ["O", 0.0236, 0.2278, 0.4431], ["N", 0.6297, 0.0765, 0.7951], ["O", 0.2966, 0.9178, 0.3017], ["N", 0.258, 0.7212, 0.5296], ["Al", 0.6063, 0.8168, 0.3667], ["O", 0.4569, 0.1305, 0.6491], ["O", 0.5591, 0.9175, 0.3339], ["Al", 0.6227, 0.1967, 0.5111], ["Al", 0.7157, 0.8305, 0.7807], ["O", 0.0937, 0.3477, 0.3571], ["O", 0.1725, 0.9044, 0.7429], ["O", 0.8697, 0.6569, 0.7126], ["Al", 0.5956, 0.5876, 0.6688], ["Al", 0.1548, 0.8702, 0.258], ["O", 0.7657, 0.0246, 0.4522], ["O", 0.5713, 0.5236, 0.4296], ["Al", 0.4926, 0.8939, 0.8166], ["O", 0.0541, 0.9254, 0.5562], ["O", 0.7065, 0.7582, 0.6518], ["O", 0.6668, 0.005, 0.6386], ["O", 0.2652, 0.9773, 0.475], ["O", 0.3355, 0.4967, 0.5414], ["Al", 0.5617, 0.0548, 0.6664], ["O", 0.6579, 0.2064, 0.7069], ["Al", 0.2064, 0.0637, 0.7744], ["Al", 0.1287, 0.3236, 0.7578], ["Al", 0.2156, 0.2899, 0.4532], ["Al", 0.7557, 0.5952, 0.7628], ["O", 0.5474, 0.3555, 0.3574], ["O", 0.0237, 0.592, 0.8099], ["O", 0.4479, 0.3041, 0.2471], ["N", 0.7353, 0.4122, 0.7692], ["Al", 0.1685, 0.9478, 0.6024], ["O", 0.4105, 0.6571, 0.7032], ["Al", 0.0939, 0.872, 0.4528], ["O", 0.5263, 0.7754, 0.4289], ["Al", 0.8706, 0.6163, 0.2996], ["Al", 0.8817, 0.1772, 0.4899], ["O", 0.0646, 0.4645, 0.4835], ["Al", 0.898, 0.0146, 0.4155], ["Al", 0.9113, 0.591, 0.411], ["O", 0.1931, 0.5888, 0.6302], ["O", 0.3899, 0.1387, 0.7502], ["O", 0.7891, 0.481, 0.4581], ["Al", 0.9373, 0.8538, 0.3523], ["Al", 0.6234, 0.4577, 0.4806], ["Al", 0.0594, 0.4766, 0.3294], ["O", 0.8278, 0.9807, 0.8215], ["O", 0.9877, 0.8078, 0.2907], ["O", 0.7827, 0.8625, 0.3771], ["O", 0.7616, 0.9572, 0.7319], ["O", 0.2307, 0.112, 0.318], ["N", 0.2787, 0.4831, 0.4419], ["O", 0.5341, 0.0046, 0.5032], ["O", 0.4025, 0.2767, 0.5742], ["N", 0.4311, 0.5404, 0.2361], ["O", 0.3272, 0.0118, 0.5643], ["Al", 0.5316, 0.2886, 0.616], ["O", 0.2091, 0.5667, 0.2914], ["Al", 0.1156, 0.1594, 0.6745], ["Al", 0.2776, 0.1894, 0.2591], ["O", 0.5252, 0.2146, 0.8396], ["Al", 0.5341, 0.619, 0.5575], ["N", 0.9037, 0.4663, 0.6603], ["Al", 0.6373, 0.5439, 0.3624], ["O", 0.0041, 0.0563, 0.3606], ["O", 0.1216, 0.4552, 0.2075], ["O", 0.6641, 0.2831, 0.5767], ["Al", 0.4917, 0.0245, 0.3226], ["O", 0.9151, 0.8231, 0.8969], ["Al", 0.2512, 0.99, 0.3528], ["Al", 0.3018, 0.712, 0.6809], ["N", 0.8352, 0.6491, 0.3649], ["O", 0.6252, 0.5404, 0.5345], ["O", 0.955, 0.5421, 0.5604], ["O", 0.419, 0.074, 0.3789], ["O", 0.9558, 0.3165, 0.6037], ["O", 0.9622, 0.5236, 0.2867], ["O", 0.622, 0.4286, 0.6615], ["Al", 0.3247, 0.3797, 0.5885], ["O", 0.9481, 0.2802, 0.7797], ["O", 0.2809, 0.2428, 0.4011], ["O", 0.5378, 0.7608, 0.799], ["Al", 0.051, 0.4276, 0.6557], ["O", 0.102, 0.3353, 0.6939], ["Al", 0.2507, 0.564, 0.5026], ["Al", 0.5744, 0.2079, 0.7685], ["Al", 0.4572, 0.5906, 0.4184], ["Al", 0.4341, 0.6004, 0.7602], ["O", 0.1915, 0.029, 0.2238], ["O", 0.8035, 0.2786, 0.4995], ["Al", 0.1355, 0.663, 0.5815], ["O", 0.5301, 0.6287, 0.3537], ["O", 0.81, 0.3104, 0.8618], ["Al", 0.1541, 0.2166, 0.3437], ["Al", 0.6484, 0.1598, 0.8578], ["O", 0.5916, 0.1801, 0.2922], ["Al", 0.5766, 0.3279, 0.2907], ["Al", 0.1676, 0.7549, 0.7729], ["N", 0.5067, 0.2557, 0.4772], ["O", 0.1912, 0.0457, 0.6586], ["Al", 0.7593, 0.931, 0.6644], ["Al", 0.2343, 0.4503, 0.2514], ["Al", 0.6054, 0.8909, 0.4826], ["O", 0.5446, 0.9786, 0.8811], ["Al", 0.1015, 0.5816, 0.2388], ["O", 0.0086, 0.507, 0.389], ["Al", 0.8449, 0.3883, 0.5961], ["Al", 0.8788, 0.3984, 0.8055], ["O", 0.1645, 0.256, 0.6142], ["O", 0.3156, 0.812, 0.8077], ["Al", 0.3172, 0.0204, 0.6957], ["O", 0.8102, 0.7477, 0.8006], ["O", 0.195, 0.2878, 0.2769], ["O", 0.6934, 0.5129, 0.2859], ["O", 0.1074, 0.772, 0.6258], ["Al", 0.9374, 0.5132, 0.4963], ["Al", 0.0891, 0.4145, 0.4208], ["O", 0.5927, 0.5892, 0.7401], ["H", 0.4873, 0.6058, 0.2647], ["H", 0.4605, 0.4627, 0.235], ["H", 0.1904, 0.0226, 0.1874], ["H", 0.4613, 0.5966, 0.2037], ["H", 0.9987, 0.8673, 0.9168], ["H", 0.5004, 0.9411, 0.9129], ["H", 0.5366, 0.3017, 0.8521], ["H", 0.048, 0.6124, 0.8449]]}, "structure_after_r2scan": {"lattice_angstrom": [[11.0, 0.0, 0.0], [-5.5, 9.526, 0.0], [0.0, 0.0, 26.735]], "sites_fractional": [["Mo", 0.1784, 0.7518, 0.0514], ["S", 0.8446, 0.4179, 0.9936], ["S", 0.8453, 0.4184, 0.1106], ["Mo", 0.3455, 0.0849, 0.0512], ["S", 0.0109, 0.7497, 0.9937], ["S", 0.0114, 0.7517, 0.1099], ["Mo", 0.1774, 0.2518, 0.0517], ["S", 0.8432, 0.9189, 0.9936], ["S", 0.8448, 0.9177, 0.1105], ["Mo", 0.3441, 0.5846, 0.0517], ["S", 0.0109, 0.2514, 0.9933], ["S", 0.0114, 0.2518, 0.1104], ["Mo", 0.5115, 0.9183, 0.0519], ["S", 0.1778, 0.5843, 0.993], ["S", 0.1783, 0.5867, 0.1095], ["Mo", 0.5111, 0.4177, 0.0518], ["S", 0.1775, 0.0848, 0.9931], ["S", 0.1777, 0.084, 0.109], ["Mo", 0.6781, 0.7514, 0.0519], ["S", 0.3444, 0.4179, 0.9934], ["S", 0.3441, 0.4178, 0.1103], ["Mo", 0.845, 0.0851, 0.0522], ["S", 0.5114, 0.7513, 0.9934], ["S", 0.511, 0.7511, 0.1102], ["Mo", 0.6781, 0.2519, 0.0521], ["S", 0.3455, 0.9182, 0.9929], ["S", 0.3445, 0.9182, 0.11], ["Mo", 0.8442, 0.5842, 0.0519], ["S", 0.5125, 0.252, 0.9931], ["S", 0.5107, 0.2509, 0.1102], ["Mo", 0.0098, 0.9171, 0.0513], ["S", 0.6781, 0.5848, 0.9934], ["S", 0.6775, 0.5842, 0.1103], ["Mo", 0.0116, 0.4183, 0.0519], ["S", 0.6789, 0.086, 0.9937], ["S", 0.6779, 0.0848, 0.1105], ["O", 0.5712, 0.7526, 0.5279], ["O", 0.4655, 0.5068, 0.6188], ["O", 0.2022, 0.1667, 0.5033], ["Al", 0.7955, 0.0751, 0.7775], ["O", 0.9824, 0.9318, 0.4572], ["O", 0.9338, 0.041, 0.651], ["O", 0.2763, 0.4353, 0.782], ["Al", 0.4471, 0.217, 0.406], ["Al", 0.0235, 0.0126, 0.5178], ["O", 0.0981, 0.8612, 0.3841], ["Al", 0.3415, 0.8864, 0.5166], ["N", 0.9153, 0.0772, 0.5385], ["O", 0.1339, 0.7225, 0.2166], ["Al", 0.923, 0.8831, 0.8404], ["O", 0.1369, 0.1455, 0.7423], ["O", 0.0187, 0.6739, 0.4606], ["Al", 0.7397, 0.3739, 0.6989], ["Al", 0.9947, 0.6376, 0.6775], ["Al", 0.9712, 0.1504, 0.5974], ["O", 0.3828, 0.8827, 0.6853], ["Al", 0.3398, 0.1321, 0.5194], ["O", 0.1363, 0.6426, 0.7157], ["O", 0.0997, 0.9816, 0.8282], ["O", 0.0217, 0.2094, 0.4421], ["N", 0.6216, 0.0549, 0.7946], ["O", 0.2955, 0.9007, 0.3003], ["N", 0.2533, 0.7015, 0.5295], ["Al", 0.6055, 0.799, 0.366], ["O", 0.4519, 0.1121, 0.6495], ["O", 0.5559, 0.8973, 0.3327], ["Al", 0.6201, 0.1769, 0.5105], ["Al", 0.7089, 0.8089, 0.7795], ["O", 0.0944, 0.3308, 0.3562], ["O", 0.167, 0.8842, 0.7431], ["O", 0.8673, 0.64, 0.7134], ["Al", 0.5939, 0.568, 0.668], ["Al", 0.1536, 0.8512, 0.2566], ["O", 0.7633, 0.0052, 0.4508], ["O", 0.57, 0.5053, 0.4291], ["Al", 0.4858, 0.8719, 0.816], ["O", 0.0522, 0.9076, 0.5559], ["O", 0.703, 0.7386, 0.6504], ["O", 0.6597, 0.9844, 0.638], ["O", 0.2637, 0.959, 0.4745], ["O", 0.3316, 0.4763, 0.5411], ["Al", 0.5555, 0.0347, 0.6664], ["O", 0.6526, 0.1853, 0.7073], ["Al", 0.1973, 0.0408, 0.7751], ["Al", 0.1218, 0.3019, 0.7575], ["Al", 0.2147, 0.2723, 0.4526], ["Al", 0.7503, 0.5753, 0.7626], ["O", 0.5475, 0.3376, 0.3566], ["O", 0.0221, 0.5677, 0.8098], ["O", 0.4476, 0.2864, 0.2462], ["N", 0.7297, 0.3923, 0.7693], ["Al", 0.1655, 0.9292, 0.6023], ["O", 0.404, 0.6383, 0.7035], ["Al", 0.0936, 0.8553, 0.4514], ["O", 0.5247, 0.7574, 0.4277], ["Al", 0.8706, 0.597, 0.2983], ["Al", 0.8786, 0.158, 0.489], ["O", 0.0624, 0.4467, 0.4826], ["Al", 0.8974, 0.997, 0.4145], ["Al", 0.9101, 0.5729, 0.4098], ["O", 0.1884, 0.5691, 0.6303], ["O", 0.3828, 0.1191, 0.7509], ["O", 0.7888, 0.4644, 0.4577], ["Al", 0.9361, 0.8355, 0.3512], ["Al", 0.6225, 0.4392, 0.4803], ["Al", 0.061, 0.4594, 0.3286], ["O", 0.8197, 0.9607, 0.8202], ["O", 0.9869, 0.7886, 0.2893], ["O", 0.7818, 0.8439, 0.3758], ["O", 0.7536, 0.9355, 0.7309], ["O", 0.231, 0.0957, 0.3173], ["N", 0.2771, 0.4657, 0.4414], ["O", 0.5309, 0.9847, 0.5024], ["O", 0.3985, 0.257, 0.5739], ["N", 0.4412, 0.5328, 0.2403], ["O", 0.3246, 0.9929, 0.564], ["Al", 0.5276, 0.2688, 0.6155], ["O", 0.2102, 0.5491, 0.2905], ["Al", 0.1093, 0.1389, 0.6745], ["Al", 0.2776, 0.1729, 0.2587], ["O", 0.521, 0.1945, 0.8404], ["Al", 0.5306, 0.5987, 0.5571], ["N", 0.8987, 0.446, 0.6601], ["Al", 0.6364, 0.5254, 0.3624], ["O", 0.0034, 0.0386, 0.3595], ["O", 0.1365, 0.4472, 0.2044], ["O", 0.66, 0.2634, 0.5763], ["Al", 0.4899, 0.0056, 0.3215], ["O", 0.8918, 0.8143, 0.9], ["Al", 0.2502, 0.9724, 0.3517], ["Al", 0.296, 0.693, 0.6807], ["N", 0.834, 0.6306, 0.3635], ["O", 0.6222, 0.5207, 0.5342], ["O", 0.9518, 0.5238, 0.5601], ["O", 0.418, 0.0558, 0.3778], ["O", 0.9525, 0.2973, 0.6029], ["O", 0.9649, 0.506, 0.2849], ["O", 0.6182, 0.4085, 0.6613], ["Al", 0.3201, 0.3595, 0.5884], ["O", 0.9404, 0.2587, 0.7789], ["O", 0.2806, 0.2256, 0.4004], ["O", 0.5315, 0.7394, 0.7985], ["Al", 0.0462, 0.407, 0.6554], ["O", 0.0966, 0.3141, 0.6936], ["Al", 0.2486, 0.5455, 0.5023], ["Al", 0.5674, 0.1871, 0.7689], ["Al", 0.4558, 0.5725, 0.418], ["Al", 0.4281, 0.5794, 0.7597], ["O", 0.1899, 0.0114, 0.2234], ["O", 0.7998, 0.2582, 0.4989], ["Al", 0.1321, 0.6439, 0.5816], ["O", 0.5296, 0.6102, 0.3529], ["O", 0.8039, 0.2868, 0.8615], ["Al", 0.1538, 0.1994, 0.3431], ["Al", 0.6425, 0.1363, 0.8575], ["O", 0.5904, 0.161, 0.2912], ["Al", 0.5764, 0.3094, 0.2897], ["Al", 0.1611, 0.7345, 0.7726], ["N", 0.5052, 0.2373, 0.4765], ["O", 0.1859, 0.0259, 0.6587], ["Al", 0.7535, 0.9109, 0.6634], ["Al", 0.241, 0.4365, 0.2505], ["Al", 0.6035, 0.8723, 0.4817], ["O", 0.5396, 0.9551, 0.8808], ["Al", 0.1064, 0.5655, 0.2375], ["O", 0.0079, 0.4892, 0.3877], ["Al", 0.8413, 0.3688, 0.5953], ["Al", 0.8726, 0.377, 0.8054], ["O", 0.1597, 0.2349, 0.6138], ["O", 0.3081, 0.7901, 0.8082], ["Al", 0.3118, 0.0018, 0.696], ["O", 0.8027, 0.7265, 0.8012], ["O", 0.1964, 0.2726, 0.2759], ["O", 0.695, 0.4927, 0.2837], ["O", 0.1033, 0.7529, 0.6257], ["Al", 0.9393, 0.5005, 0.4956], ["Al", 0.0874, 0.3965, 0.4202], ["O", 0.5879, 0.57, 0.7391], ["H", 0.488, 0.586, 0.2726], ["H", 0.4723, 0.4579, 0.2359], ["H", 0.186, 0.011, 0.1872], ["H", 0.4785, 0.6023, 0.2115], ["H", 0.978, 0.8437, 0.9178], ["H", 0.4936, 0.9174, 0.9123], ["H", 0.5344, 0.2824, 0.8528], ["H", 0.0624, 0.5827, 0.8431]]}, "definitions": "The barrier for holes is the channel's valence edge less the insulator's, and that for electrons is the insulator's conduction edge less the channel's. By our own rule, the glass's valence edge passes over one filled level for every 20 anions, which in oxides usually puts it 0.2 to 0.7 eV under the highest, and with nitrogen can put it further. Its conduction edge passes over up to as many empty levels that are spread over fewer than ten atoms.", "run_times": ["r²SCAN and HSE06 on the channel in our DFT code, 2 runs (3 to 12 atoms): 8 to 30 s each on 16 vCPUs (AMD EPYC, Intel Xeon).", "melt, quench and vibrations of the glass with PET-MAD, 6 runs (124 atoms): 1,336 to 3,092 s each on 4 vCPUs (AMD EPYC, Intel Xeon).", "r²SCAN relaxation of the glass in our DFT code, 6 runs (124 atoms): 96 to 401 s each on 16 vCPUs (AMD EPYC, Intel Xeon).", "levels of the glass in our DFT code, once with HSE06 and twice with dielectric-dependent PBE0, 6 runs (124 atoms): 102 to 258 s each on 16 vCPUs (AMD EPYC, Intel Xeon).", "melt and quench of the film with PET-MAD, 16 runs (150 atoms): 2,369 to 3,642 s each on 4 vCPUs (AMD EPYC).", "relaxation of the sheet on the film with PET-MAD and D3, 16 runs (186 atoms): 298 to 950 s each on 4 vCPUs (AMD EPYC, Intel Xeon).", "r²SCAN+rVV10 relaxation of the stack in our DFT code, 16 runs (186 atoms): 62 to 289 s each on 16 vCPUs (AMD EPYC, Intel Xeon)."]}